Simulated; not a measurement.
{"formula": "FeNi2Zn", "space_group": "I4/mmm", "property": "magnetic ground state among collinear orders", "method": {"name": "r²SCAN", "program": "dft", "known_error": "On metals of V to Ni other than oxides and halides in our tests, it told rightly whether a magnet has a net moment or is an antiferromagnet in 82 of 96, made strong magnets' net moments 14% too large on average, and gave moments to 13 of 22 that have no magnetic order. Its competing phases and elements may have used any of our builds. Put on one zero, their energies agreed within 0.13 meV per atom in nine of ten, but about one magnetic run in fifty ended in another state."}, "notes": ["The moments are spins alone, and a site's is that within a sphere whose radius is about 0.4 of its atom's shortest bond.", "The polarisation is averaged over about 0.1 eV.", "Moments that are too large can reverse the polarisation's sign, as they do in iron.", "r²SCAN puts the magnetic metals Cr, Fe and Co too low in energy beside many of their compounds, so one that has been made can seem unstable, most of all where that element is among its competing phases.", "In our tests r²SCAN made most magnetic metals' net moments too large, a few by over half. A weak moment can be several times too large, and even a large one may not be real."], "caution": "Some of these results are doubtful; see the notes after them.", "values": {"magnetic_order": "ferromagnetic", "kind_of_order_is_decided_in_this_method": true, "net_moment_μB_per_formula_unit": 4.13, "magnetisation_T": 1.05, "site_moments_μB": {"Fe": 3.11, "Ni": 0.64, "Zn": -0.04}, "spin_polarisation_at_fermi_level_percent": 5, "list_of_orders": [{"order": "parallel spins", "energy_meV_per_magnetic_atom": 0}, {"order": "spins opposed in 1/4 of the Fe–Fe pairs at 3.71 Å, 1/4 at 4.24 Å and half at 6.67 Å", "energy_meV_per_magnetic_atom": 41}, {"order": "spins opposed in none of the Fe–Fe pairs at 3.71 Å, half at 4.24 Å and all at 6.67 Å", "energy_meV_per_magnetic_atom": 44}, {"order": "spins opposed in half of the Fe–Fe pairs at 3.71 Å, 1/4 at 4.24 Å and none at 6.67 Å", "energy_meV_per_magnetic_atom": 55}, {"order": "spins opposed in all of the Fe–Fe pairs at 3.71 Å, half at 4.24 Å and all at 6.67 Å", "energy_meV_per_magnetic_atom": 91}]}, "structure": {"cell": {"a": 3.713, "c": 6.645}, "sites": [["Fe", "2a", 0, 0, 0], ["Ni", "4d", 0, 0.5, 0.25], ["Zn", "2b", 0, 0, 0.5]], "relaxed_in": "r²SCAN", "starting_structure": "a calculated one from the Alexandria database"}, "ground_state": {"method": "r²SCAN", "program": "dft", "energy_above_hull_meV_per_atom": 13}, "notes_on_the_results": {"notes": ["By their coarse meshes of k-points, the list's energies can be several meV off.", "This is the lowest state found from 11 collinear starts. The list's distances and energies, per Fe or Ni atom, are from rougher runs with fewer k-points, on the structure relaxed from parallel spins. With the two compared states relaxed and with the full k-points, the best other state of short period (spins opposed in half of the pairs at 3.71 Å, half at 4.24 Å and all at 6.67 Å) lies 70 meV per Fe or Ni atom higher. An order that turns over less often, as with two layers up and two down, or unevenly, as with one spin in four, lies closer to parallel spins, at +41 meV per Fe or Ni atom in the rougher runs, but isn't counted as the best other state. At least one more order whose period is longer than the shortest in its direction lies closer too, and isn't counted either. The list leaves out further states, from +73 up."]}}